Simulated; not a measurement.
{"material": "bilayer LaGeI", "family": "bilayers of layered halides, oxides and other crystals", "design": {"layer": "LaGeI"}, "joint": "bilayer LaGeI", "method": "Two layers in vacuum, at 0 K, with their atoms and lattice relaxed in r²SCAN+rVV10 (PAW, 500 eV, and 700 eV for the lattice). They are also pressed up to 1.2 Å closer and relaxed again, and the lower minimum is kept. Stiffnesses are those between the layers' centres of mass, with each plane of atoms free to move as a whole, and that for shear is the mean of two directions. The parted layers keep the joint's lattice. Where a crystal has two unlike gaps that alternate, only one is calculated. Band gaps are found on a k-mesh, where any spin–orbit shift is r²SCAN's, and any shift to HSE06 is interpolated from a mesh that may be coarser. Energies and forces have no spin–orbit coupling or dipole correction. No other stacking, magnetic order or charge-density wave is sought.", "check_against_measurements": {"summary": "The gap was compared with those of 43 bulk crystals (Crystallography Open Database), 36 of them with halogens outermost. On the 40 that gave a value it was 0.02 Å too wide on average, and 0.11 Å off in a change between two of them, against 1.0 Å for predicting none. Only three had gaps under 2 Å, which came out about 0.16 Å too narrow, and without them the error is 0.09 Å against 0.46. All but one had at most 8 atoms in a layer's cell, as only half of the list does. The comparison leaves out hydroxides, which are unchecked, and five layers with pnictogens outermost that had been compared earlier, one of which was 1.1 Å wider than its bulk crystal. The stiffnesses were compared with 13 crystals' each, nearly all from a bulk crystal's elastic constants or vibrations, which needn't be a bilayer's. A change in the shear stiffness was off by a factor of 2.3, against 2.7 for predicting none, and one in the normal stiffness by a factor of 2.6, which is no better than predicting none. Without that same pnictogen the factors are 1.5 and 1.9. The work of separation is unchecked.", "properties": {"gap between the layers": {"bar": "met", "least_change_taken_as_resolved": "0.35 Å"}}, "failed": {"normal stiffness": "an error in a change of 0.96 in the logarithm, against a bar of 0.25 and 0.88 for predicting no change"}}, "caution": "Some of these results are doubtful; see the notes after them.", "start": "The layers began as they lie in a library's structure of the crystal, in space group 164, which a learned potential had relaxed. Their gap began at 3.76 Å. Once relaxed, they were pressed 1.2 Å closer and relaxed again, which led to the same energy, within 0.002 J/m².", "spins": "The calculation has no spin polarisation, since parallel spins didn't lower the energy of one layer, as it began, by over 5 meV a cell.", "k_mesh": [14, 14], "values": {"normal_stiffness_GPa_per_nm": 31.7, "breathing_mode_per_cm": 16.2, "breathing_mode_share_of_rigid_motion": 0.99, "shear_stiffness_GPa_per_nm": 9.2, "shear_modes_per_cm": [8.8, 8.8], "gap_between_outermost_nuclei_angstrom": 3.373, "nearest_atoms": "I–I", "nearest_distance_angstrom": 4.22, "work_of_separation_J_per_m2": 0.219, "rigid_pull_angstrom_and_J_per_m2": [[-0.357, 0.0328], [-0.177, 0.0068], [0.003, 0.0], [0.183, 0.0052], [0.363, 0.0173], [0.543, 0.0329], [0.723, 0.0497], [0.903, 0.0663], [1.083, 0.082]], "one_layer_as_it_lies_in_the_joint": {"method": "r²SCAN+rVV10 without spin–orbit coupling", "band_gap_eV": 0}, "bilayer": {"method": "r²SCAN+rVV10 without spin–orbit coupling", "band_gap_eV": 0}}, "structure_before_relaxing": {"lattice_angstrom": [[4.454, 0.0, 0.0], [-2.227, 3.8573, 0.0], [0.0, 0.0, 34.56]], "symbols": ["La", "Ge", "I", "Ge", "La", "I", "La", "Ge", "I", "Ge", "La", "I"], "positions_angstrom": [[0.0, 0.0, 13.331], [2.227, 1.286, 11.431], [0.0, 2.572, 15.401], [0.0, 2.572, 11.152], [0.0, 0.0, 9.252], [2.227, 1.286, 7.182], [0.0, 0.0, 25.308], [2.227, 1.286, 23.408], [0.0, 2.572, 27.378], [0.0, 2.572, 23.129], [0.0, 0.0, 21.229], [2.227, 1.286, 19.159]], "layer": [0, 0, 0, 0, 0, 0, 1, 1, 1, 1, 1, 1]}, "structure": {"lattice_angstrom": [[4.3886, 0.0, 0.0], [-2.1943, 3.8007, 0.0], [0.0, 0.0, 34.56]], "symbols": ["La", "Ge", "I", "Ge", "La", "I", "La", "Ge", "I", "Ge", "La", "I"], "positions_angstrom": [[0.0, 0.0, 13.486], [2.194, 1.267, 11.563], [0.0, 2.534, 15.592], [0.0, 2.534, 11.328], [0.0, 0.0, 9.406], [2.194, 1.267, 7.296], [0.0, 0.0, 25.151], [2.194, 1.267, 23.229], [0.0, 2.534, 27.261], [0.0, 2.534, 22.994], [0.0, 0.0, 21.071], [2.194, 1.267, 18.965]], "layer": [0, 0, 0, 0, 0, 0, 1, 1, 1, 1, 1, 1]}, "notes_on_the_results": {"warnings": ["The lack of a band gap may be false. Many crystals with a partly filled d shell owe theirs to opposed spins, ordered orbitals or a distortion, and none of those was sought."]}, "run_times": ["r²SCAN+rVV10 single points (6 atoms): 20 s on 4 vCPUs (AMD EPYC).", "r²SCAN+rVV10 single points (6 atoms): 19 s on 16 vCPUs (AMD EPYC).", "r²SCAN+rVV10 relaxation of the lattice in the DFT code, 2 runs (12 atoms): 61 to 140 s each on 16 vCPUs (AMD EPYC).", "r²SCAN+rVV10 relaxation (12 atoms): 12 s on 16 vCPUs (AMD EPYC).", "r²SCAN+rVV10 relaxation, 2 runs (6 atoms): 65 to 66 s each on 4 vCPUs (AMD EPYC).", "r²SCAN+rVV10 single points, 7 runs (12 atoms): 26 to 628 s each on 16 vCPUs (AMD EPYC, Intel Xeon).", "r²SCAN+rVV10 band edges, 2 runs (6 to 12 atoms): 11 s each on 16 vCPUs (AMD EPYC)."]}